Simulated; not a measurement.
{"formula": "Na2CeNpTe4", "space_group": "P2/m", "property": "band gap", "method": {"name": "HSE06, without phonons or spin–orbit coupling", "program": "dft", "known_error": "We have no test on such magnets, and in our tests on four magnetic dioxides of actinides HSE06 missed the measured gap by 0.3 eV on average."}, "notes": ["The least direct gap is taken within one spin.", "Spin–orbit coupling, which is left out, splits a partly filled f shell, and may change this gap markedly.", "Coordinates of k are in the reciprocal axes of the conventional cell.", "The remaining notes are on the crystal's structure and ground state.", "r²SCAN leaves the 4f electron of trivalent Ce at the Fermi level, which can make an insulator a metal. A partly filled 4f shell has several states in r²SCAN, and a calculation can end in one that is up to 0.1 eV per atom above the lowest.", "A partly filled 5f shell has several states in r²SCAN, and a calculation can end in one that is up to 0.1 eV per atom above the lowest, with another gap and another ranking of the magnetic orders.", "The ground state's moments on neptunium are the spins alone, without the orbital moments that spin–orbit coupling brings. The real moments on neptunium, and their order, may be quite different, or they may vanish.", "r²SCAN+rVV10 can choose the wrong magnetic order, or give one to a crystal that really has none."], "caution": "Some of these results are doubtful; see the notes after them.", "structure": {"cell": {"a": 7.884, "b": 4.539, "c": 7.85, "beta": 109.44}, "sites": [["Na", "1a", 0, 0, 0], ["Na", "1e", 0.5, 0.5, 0], ["Ce", "1f", 0, 0.5, 0.5], ["Np", "1g", 0.5, 0, 0.5], ["Te", "2m", 0.2503, 0, 0.7431], ["Te", "2n", 0.2546, 0.5, 0.2578]], "relaxed_in": "r²SCAN+rVV10", "starting_structure": "a calculated one from the Alexandria database"}, "values": {"band_gap_eV": 1.46, "gap_type": "indirect", "valence_top_at": "Γ", "conduction_bottom_at": "zone-boundary point k = (0.5, 0.5, −0.5)", "least_direct_gap_eV": 1.49, "least_direct_gap_at": "Γ", "band_gap_with_spin_orbit_eV": null}, "ground_state": {"method": "r²SCAN+rVV10", "program": "dft", "energy_above_hull_meV_per_atom": 0, "band_gap_eV": 0.81, "band_gap_with_spin_orbit_eV": 0.61, "magnetic_order": "ferromagnetic", "kind_of_order_is_decided_in_this_method": false}, "notes_on_the_results": {"notes": ["Both edges belong to the majority spin.", "HSE06's state is the lower of two that were found with the d or f orbitals filled differently, by 28 meV per atom.", "HSE06 with spin–orbit coupling isn't set up here for magnets. The change that the coupling makes in r²SCAN+rVV10 would leave a gap of 1.26 eV, but what it does to this partly filled shell there needn't hold in HSE06.", "The remaining notes are on the crystal's structure and ground state.", "The magnetic order is undecided, since the states that were compared may fill their orbitals differently."]}, "run_times": {"this_property": ["HSE06 single point with band energies, 2 runs (8 atoms, 45 k-points, bands at 8 k-points, spin-polarised): 9.5 to 20 min each on 16 vCPUs (Intel Xeon).", "PBEsol+U single point, 2 runs (8 atoms, 12 k-points, spin-polarised): 16 s to 2.8 min each on 4 vCPUs (Intel Xeon).", "PBEsol+U search for the lowest filling of the orbitals (8 atoms, 12 k-points, spin-polarised, light settings): 91 s on 4 vCPUs (Intel Xeon).", "Together these used 8.2 vCPU-hours."]}}